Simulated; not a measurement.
{"property": "core-level binding energies and their shifts (XPS)", "surface": "hydroxylated α-Al₂O₃(0001), with 15.3 bridging OH per nm²", "species": "What this step leaves on the surface.", "step": "First ligand exchange, on hydroxylated α-Al₂O₃(0001), with 15.3 bridging OH per nm²: AlEt₃ monomer binds at O–H and loses Et as C₂H₆", "equation": "O–H* + AlEt₃ → O–AlEt₂* + C₂H₆", "notation": "A star marks what is bound to the surface. Et is ethyl. AlEt₃ arrives as a monomer. Such compounds can form dimers or chains, and the energies leave out what it takes to part those.", "molecules": ["AlEt₃, triethylaluminium", "C₂H₆, ethane"], "structure_from": "r²SCAN+rVV10 in our DFT code relaxed it, after a search with a learned potential. In that functional the step's energy is -2.79 eV, where a negative one is downhill. That doesn't show that the step occurs, and the product may have lower forms.", "series": ["Core levels after a step on several surfaces: AlEt₃ monomer binds at X–H and loses Et as C₂H₆, changing the surface", "Core levels after a step on hydroxylated α-Al₂O₃(0001), with 15.3 bridging OH per nm²: MEt₃ binds at O–H and loses Et as C₂H₆, changing the central atom M", "Core levels after a step on hydroxylated α-Al₂O₃(0001), with 15.3 bridging OH per nm²: AlL₃ binds at O–H and loses L as HL, changing the ligand L", "Core levels after a step on hydroxylated α-Al₂O₃(0001), with 15.3 bridging OH per nm²: a precursor of Al binds at O–H and loses Et as C₂H₆, changing the rest of the precursor", "Core levels after a step on hydroxylated α-Al₂O₃(0001), with 15.3 bridging OH per nm²: AlEt₃ monomer loses one Et after another, the first as it arrives from the gas, changing the number of ligands already lost"], "slab": "The slab was cut from the bulk crystal, with 4 Al–O₃–Al layers, of which the lowest is held. Each outer Al was replaced by three H. Its back is bare and relaxed. Here its cell has 50 Al, 84 O, 30 H and 4 C in all, on 1.37 nm², which makes 0.73 of the added species per nm².", "definition": "A binding energy is the energy that takes one electron out of that atom's core shell, with the other electrons relaxed and the nuclei held, as in the main line of an X-ray photoelectron spectrum (XPS). It counts from the clean face's vacuum level, with the substrate's own lines held where they are on the clean face, as spectra are aligned in practice. A measured spectrum counts from the sample's Fermi level, and so lies several eV lower, so it's the distances between the lines here, the substrate's included, that compare with one. A shift is this line less the other, so that a positive one is a higher binding energy. Its initial-state part is the change in the depth of the shell's Kohn–Sham level without a hole, and its final-state part is the rest, which is negative where the hole is better screened. Satellites, multiplets and vibrations are left out.", "method": "Plane-wave PAW DFT in VASP 6.6.1, in r²SCAN, HSE06 and PBEsol, all on that one structure, with a cutoff of 450 eV, real-space projectors, Gaussian smearing of 0.05 eV, the Γ point, and the Coulomb kernel cut off across the vacuum. The PAW files are Al_GW, O, H and C. Each energy is the difference of two self-consistent total energies, with and without the hole (ΔSCF). The hole is spherical and has no spin, and the rest of the core is frozen. The runs have no spin. The electron leaves the slab. Our own classical correction turns the thin slab, with a hole in every cell, into a thick solid with one hole. It treats the hole as a charge in a layered dielectric (after Komsa and Pasquarello, Phys. Rev. Lett. 110, 095505, 2013), whose permittivity is the slab's own answer to a field in r²SCAN. With a hole the bands' fillings are held, with few or no empty bands, so VASP's warnings of too few bands and of their order are expected. The energy is minimised until a step gains under 3 meV, or for at most 16 steps (twice, if those still gain over 30), in PBEsol from the ground state's orbitals, and then in each other functional from the last one's. That aims at the state which grows out of the ground state, though where the hole pulls an empty level down, electrons can drift into it. Charges are Bader's, from critic2, and count the hole's own. They're only a rough guide to a shift, since a hole makes its atom's basin swell, and the border between two atoms of one element moves easily. So a species' gain of Bader electrons overstates what the hole draws from the slab, most of all where its atom is bonded to the surface. A bond here is a distance within about 0.4 Å of the sum of two covalent radii. For H that is 0.3 Å, so a line's fragment may be named without an H that bridges to the surface.", "scale": "The calculation gives only differences, so each functional is made to match one measured line of each element, which no shift depends on: Al 2p3/2 at 72.7 eV from the Fermi level in aluminium (as given by Preobrajenski et al., 2021), with HSE06 made to match r²SCAN on AlCl3 gas instead; C 1s at 290.84 eV in CH4 gas (as given by Wang and Chong, 2025); O 1s at 539.9 eV in H2O gas (as given by Ozaki et al., 2016). ", "known_errors": "Our lab check was on OH, water and small molecules on oxides, half of them on TiO₂. r²SCAN missed 14 measured shifts between two lines of one element in one sample by 0.30 eV on average, or 11% of their mean size (HSE06 by 0.31 eV and PBEsol by 0.29 eV), and by 1.1 at most, and had the right sign in 14 of the 14 of 0.2 eV or more. It missed 4 distances between lines of unlike elements by 0.34 eV on average, or 0.16% (HSE06 by 0.26 eV and PBEsol by 0.53 eV), and by 0.5 at most. That met our own marks. It had no case like this one, with such a species on this sort of substrate, so these values' errors may be larger. The scale of Al is set in a metallic crystal, and carries over to other materials less well. On such scales r²SCAN's binding energies of gases were off from measurements by -0.1 to +0.1 eV for Sn, -1.2 to -0.3 eV for Ti, -1.1 to -0.3 eV for Cr, +0.3 to +0.4 eV for Fe and +0.2 to +0.9 eV for Co (at most 0.3%), and no other element was tested. A distance between such a line and another element's has that error too, and shifts between like compounds should be surer. On the molecules by which we chose the PAW files, r²SCAN's shifts differed on average from those of all-electron PySCF, whose whole core relaxes, by 0.15 eV for Al (6%; 6 molecules; 0.09 eV in the final-state part alone), 0.05 eV for C (1%; 10 molecules; 0.03 eV in the final-state part alone) and 0.03 eV for O (2%; 8 molecules; 0.05 eV in the final-state part alone). In tests on a few insulators and semiconductors, a line moved by 0.03 eV on average and 0.16 at most with the holes twice as far apart, at the same coverage (21 holes, in PBEsol); by 0.03 eV on average and 0.10 at most with a thicker slab (9 holes, in PBEsol); by 0.01 eV on average and 0.08 at most with a finer k-mesh (15 holes, in PBEsol); by 0.03 eV on average and 0.13 at most with a cutoff of 600 eV and exact projectors (9 holes, in r²SCAN). Between our thin slabs of one compound, the distance of the substrate's own lines from each other varies by up to about 0.4 eV (0.7 in SrTiO₃). No shift of a surface species from a free molecule was checked against measurements, and such a one also has the error of the face's vacuum level. The lines are for this coverage, and include the field of the species in the other cells. In three PBEsol tests outside metals, a quarter of the coverage moved a line by 0.14 to 0.37 eV, or 14 to 27% of the species' change to the vacuum level. A line also depends on its structure: bonds 0.02 Å shorter moved one molecule's Hf 4f by 0.22 eV.", "substrate": {"about": "Its own lines are of a hole on one atom near the clean slab's middle, which is only 4 Å under its outermost atoms, moved by their initial-state shifts to the mean of that element's atoms there.", "binding_energy_eV": {"Al 2p3/2": {"r²SCAN": 77.52, "HSE06": 77.42, "PBEsol": 77.28}, "O 1s": {"r²SCAN": 534.24, "HSE06": 534.16, "PBEsol": 534.34}}, "standard_deviation_of_those_atoms'_levels_in_r²SCAN_eV": {"Al": 0.13, "O": 0.04}, "electronic_permittivity_in_the_slab's_middle_in_r²SCAN": 3.1, "change_of_the_vacuum_level_from_the_clean_face's_in_r²SCAN_eV": 0.61}, "lines": [{"line": "Al 2p3/2", "atom": "Al1", "which_is": "Al in C4H10Al, bonded to 2 C, and to 2 O of the surface", "atoms_like_it_with_itself": 1, "bond_lengths_ang": {"C": [2.0, 2.01], "surface O": [1.78, 1.89]}, "height_over_the_clean_face's_outermost_heavy_atom_ang": 1.4, "binding_energy_eV": {"r²SCAN": 77.04, "HSE06": 76.97, "PBEsol": 76.94}, "shifts": [{"from": "the substrate's own line", "eV": {"r²SCAN": -0.48, "HSE06": -0.44, "PBEsol": -0.34}, "initial-state_part_in_r²SCAN_eV": -0.56, "final-state_part_in_r²SCAN_eV": 0.08}, {"from": "free AlEt3's Al bonded to 3 C", "eV": {"r²SCAN": -1.86, "HSE06": -1.9, "PBEsol": -1.94}, "initial-state_part_in_r²SCAN_eV": -0.97, "final-state_part_in_r²SCAN_eV": -0.89}], "in_r²SCAN": {"bader_charge_without_and_with_the_hole_e": [2.37, 2.54], "species'_gain_of_bader_electrons_with_the_hole": 0.27, "correction_for_the_hole's_images_already_included_eV": 2.44}}, {"line": "C 1s", "atom": "C2", "which_is": "C in C4H10Al, bonded to 2 H, C and Al", "atoms_like_it_with_itself": 2, "bond_lengths_ang": {"H": [1.1, 1.1], "C": [1.54], "Al": [2.0]}, "height_over_the_clean_face's_outermost_heavy_atom_ang": 2.7, "binding_energy_eV": {"r²SCAN": 287.6, "HSE06": 287.64, "PBEsol": 287.74}, "shifts": [{"from": "free AlEt3's C bonded to 2 H, C and Al", "eV": {"r²SCAN": -1.76, "HSE06": -1.76, "PBEsol": -1.74}, "initial-state_part_in_r²SCAN_eV": -0.98, "final-state_part_in_r²SCAN_eV": -0.78}], "in_r²SCAN": {"bader_charge_without_and_with_the_hole_e": [-0.62, -1.28], "species'_gain_of_bader_electrons_with_the_hole": 0.1, "range_of_the_like_atoms'_initial-state_shifts_from_this_one_eV": [0.0, 0.07], "correction_for_the_hole's_images_already_included_eV": 2.57}}, {"line": "C 1s", "atom": "C3", "which_is": "C in C4H10Al, bonded to 3 H and C", "atoms_like_it_with_itself": 2, "bond_lengths_ang": {"H": [1.09, 1.09, 1.09], "C": [1.54]}, "height_over_the_clean_face's_outermost_heavy_atom_ang": 3.2, "binding_energy_eV": {"r²SCAN": 288.77, "HSE06": 288.78, "PBEsol": 288.79}, "shifts": [{"from": "free AlEt3's C bonded to 3 H and C", "eV": {"r²SCAN": -1.57, "HSE06": -1.57, "PBEsol": -1.58}, "initial-state_part_in_r²SCAN_eV": -0.75, "final-state_part_in_r²SCAN_eV": -0.82}], "in_r²SCAN": {"bader_charge_without_and_with_the_hole_e": [0.07, -1.09], "species'_gain_of_bader_electrons_with_the_hole": 0.08, "range_of_the_like_atoms'_initial-state_shifts_from_this_one_eV": [0.0, 0.07], "correction_for_the_hole's_images_already_included_eV": 2.62}}, {"line": "O 1s", "atom": "O4", "which_is": "surface O bonded to H and Al, and to Al of the species", "atoms_like_it_with_itself": 1, "bond_lengths_ang": {"H": [0.99], "Al": [1.88], "species Al": [1.89]}, "hydrogen_bonds": ["donated to O, 1.83 Å from the H", "donated to O, 2.26 Å from the H"], "height_over_the_clean_face's_outermost_heavy_atom_ang": 0.2, "binding_energy_eV": {"r²SCAN": 536.19, "HSE06": 536.1, "PBEsol": 536.13}, "shifts": [{"from": "the substrate's own line", "eV": {"r²SCAN": 1.95, "HSE06": 1.94, "PBEsol": 1.79}, "initial-state_part_in_r²SCAN_eV": 1.45, "final-state_part_in_r²SCAN_eV": 0.5}], "in_r²SCAN": {"bader_charge_without_and_with_the_hole_e": [-1.56, -0.95], "correction_for_the_hole's_images_already_included_eV": 2.27}}, {"line": "O 1s", "atom": "O5", "which_is": "surface O bonded to 2 Al, and to Al of the species", "atoms_like_it_with_itself": 1, "bond_lengths_ang": {"Al": [1.8, 1.9], "species Al": [1.78]}, "hydrogen_bonds": ["accepted from O, 2.26 Å from the H"], "height_over_the_clean_face's_outermost_heavy_atom_ang": 0.1, "binding_energy_eV": {"r²SCAN": 534.05, "HSE06": 533.96, "PBEsol": 534.14}, "shifts": [{"from": "the substrate's own line", "eV": {"r²SCAN": -0.19, "HSE06": -0.19, "PBEsol": -0.2}, "initial-state_part_in_r²SCAN_eV": -0.45, "final-state_part_in_r²SCAN_eV": 0.26}], "in_r²SCAN": {"bader_charge_without_and_with_the_hole_e": [-1.65, -0.94], "correction_for_the_hole's_images_already_included_eV": 2.27}}], "agreement_of_the_functionals": {"shifts_whose_sign_they_agree_on": 6, "shifts_whose_sign_they_disagree_on": 0, "their_mean_span": "0.07 eV, or 5% of the shifts' mean size"}, "clean_face's_top_atoms'_binding_energies_in_r²SCAN_eV": ["O bonded to H and 2 Al, 0.0 Å deep: 535.89", "Al bonded to 6 O, 0.9 Å deep: 77.47", "Al bonded to 6 O, 1.2 Å deep: 77.80", "O bonded to 4 Al, 2.2 Å deep: 534.48"], "structure": {"about": "In Å, with z along the outward normal. The atoms with lines are numbered, and the rest of the species and the slab's nearest atoms follow.", "cell_ang": [[12.576, 0.0, 0.0], [-6.288, 10.891, 0.0], [0.0, 0.0, 21.0]], "atoms": ["Al1 0.00 0.00 0.00", "C2 1.32 0.81 1.25", "C3 0.94 2.22 1.74", "O4 0.89 -1.11 -1.24", "O5 -0.75 0.83 -1.38", "C -0.89 -2.33 1.67", "C -1.30 -0.91 1.24", "H 0.18 -2.39 1.89", "H -1.42 -2.68 2.56", "H -1.09 -3.05 0.86", "H -2.37 -0.89 1.01", "H -1.22 -0.25 2.12", "H 0.93 2.95 0.92", "H -0.07 2.23 2.16", "H 1.61 2.60 2.52", "H 1.33 0.14 2.12", "H 2.37 0.81 0.92", "H 1.76 -0.64 -1.36", "H -1.76 -1.27 -0.62", "Al 0.23 2.03 -2.30", "H 2.02 1.70 -0.63", "Al 1.14 -2.62 -2.33", "Al -0.70 -0.50 -2.74", "H -3.00 1.08 -1.41", "H 0.39 -4.02 -0.61", "H -2.11 -3.56 -1.42", "O 0.53 0.59 -3.61", "O -1.80 -1.53 -1.56", "O 0.02 -3.74 -1.44", "O 1.82 1.61 -1.56", "H 0.60 4.17 -1.42", "O -0.17 3.58 -1.44", "O 2.69 -3.10 -1.51", "H 3.03 3.77 -0.62", "O 2.26 -1.65 -3.56", "O 3.59 -0.62 -1.46", "O -0.22 -2.12 -3.56", "H 2.89 -2.92 -0.59", "H 3.96 -0.89 -0.62", "O -1.13 2.51 -3.59", "O -2.25 -0.09 -3.62"]}, "run_times": ["the ground state of a slab in VASP, in PBEsol and then r²SCAN and then HSE06, with its answer to a field (168 atoms): 2,017 s on 16 vCPUs (AMD EPYC).", "a core hole of a slab in VASP, in PBEsol and then r²SCAN and then HSE06, 5 runs (168 atoms): 854 to 1,219 s each on 16 vCPUs (AMD EPYC)."]}